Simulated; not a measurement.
{"formula": "Ag2GeS3", "space_group": "Cmc2_1", "property": "relaxed structure and ground state", "method": {"name": "PBE", "program": "VASP 6.6.1", "in_general": "The crystal is relaxed with density functional theory in VASP, a plane-wave PAW code, using PBE, a GGA functional, with spin. DFT starts from a learned potential's guess (PET-MAD or PET-OMat) where that lies near the starting structure, and from the starting structure too where the guess goes far. A few collinear magnetic orders are tried wherever a moment survives, and the relaxation keeps the starting symmetry unless such an order lowers it. All this is at 0 K, for perfectly ordered crystals, without zero-point energy, spin–orbit coupling, a Hubbard U or long-range dispersion forces. VASP gives the energies, forces and stresses, and our own optimiser moves the atoms and the cell, with the stress corrected for the finite cutoff."}, "structure": {"cell": {"a": 11.973, "b": 7.056, "c": 6.547}, "sites": [["Ag", "8b", 0.1576, 0.1533, 0], ["Ge", "4a", 0, 0.3389, 0.4692], ["S", "4a", 0, 0.3566, 0.8337], ["S", "8b", 0.1562, 0.1913, 0.3855]], "relaxed_in": "PBE", "starting_structure": "a calculated one from the Materials Project", "before_relaxation": {"space_group": "Cmc2_1", "cell": {"a": 11.824, "b": 7.03, "c": 6.446}, "sites": [["Ag", "8b", 0.1554, 0.1498, 0], ["Ge", "4a", 0, 0.3392, 0.4721], ["S", "4a", 0, 0.3598, 0.8358], ["S", "8b", 0.1563, 0.1938, 0.3896]]}}, "values": {"volume_Å3_per_atom": 23.04, "density_g_per_cm3": 4.62, "formation_energy_eV_per_atom": -0.223, "band_gap_eV": 0.4, "least_direct_gap_eV": 0.57, "magnetic_order": "none"}, "notes_on_the_results": {"notes": ["Relaxed Ag₂GeS₃: space group Cmc2_1, 12 atoms in the primitive cell, 23.04 Å³ per atom, 4.62 g/cm³", "Neighbours: Ag has 4 S (2 at 2.54, 1 at 2.60 and 1 at 2.61 Å) [AgS₄ tetrahedron, angles 104 to 113°]. Ge has 4 S (2 at 2.21, 1 at 2.32 and 1 at 2.39 Å) [GeS₄ tetrahedron, angles 106 to 116°]. S1 has 2 Ge at 2.32 and 2.39 Å and 2 Ag at 2.61 Å. S2 has 1 Ge at 2.21 Å and 3 Ag (2 at 2.54 and 1 at 2.60 Å). The shortest Ag–Ag distance is 3.77 Å, Ag–Ge 3.84 Å and Ge–Ge 3.98 Å.", "Formation energy: −0.223 eV per atom, from fcc Ag (space group Fm-3m), Ge (space group Fd-3m) and orthorhombic S₈ (space group Fddd).", "Magnetism: no moments survive from a start with parallel spins.", "Band gap (PBE): 0.40 eV, indirect, from a point near k = (1, 0.21, 0) to Γ. The least direct gap is 0.57 eV, at Γ. Here k is in the reciprocal axes of the conventional cell."]}, "run_times": {"this_calculation": ["VASP, PBE single point, 3 runs (12 atoms): from 54 s (3×3×3 k-mesh, spin-polarised, light settings) to 1.8 min (128 k-points) on 16 vCPUs, summing to 3.9 min.", "The learned potential PET-OMat, finite-difference Hessian to precondition DFT's relaxation (12 atoms): 9 s on 4 vCPUs (Intel Xeon).", "VASP, PBE relaxation (12 atoms, 36 k-points, 3 steps): 90 s on 16 vCPUs (AMD EPYC).", "VASP, PBE single point with band energies (12 atoms, 72 k-points, bands at 109 k-points): 3.0 min on 16 vCPUs (Intel Xeon).", "Together these used 2.2 vCPU-hours."]}}